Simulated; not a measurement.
{"formula": "FrNi(SeO4)2", "space_group": "P-1", "property": "magnetic ordering temperature, exchange couplings and magnons", "method": {"name": "r²SCAN+U (U = 2.4 eV on Ni) fit to collinear orders' energies, with a classical Monte Carlo", "program": "The DFT code and UppASD 6.0.2", "known_error": "On oxides and fluorides with a U it was mostly too low, and came within a quarter of the measured ordering temperature for 7 of 9 in our first test but only 1 of 11 in a second, where it gave 0.1 to 2 times the measured one, and it was far too high for a ferromagnetic iodide."}, "notes": ["These values belong to the calculated collinear order, which may well not be the real one, and another order would have others.", "The couplings are from the energies of collinear orders, with the relaxed crystal held. 14 runs were made, in cells of up to 48 atoms. The k-meshes have 24 to 54 points.", "The Curie–Weiss temperature is much rougher than an ordering temperature, and can have the wrong sign where couplings compete.", "A coupling's neighbours are the number of such pairs that an atom of its first site has, on average.", "With the same couplings, quantum spins S would have mean-field and Curie–Weiss temperatures (S + 1)/S times as large as these classical ones.", "With a U the couplings and magnons may still be too strong. Classical spins order too low, which can hide that in the temperature.", "The values leave out spin–orbit coupling.", "The remaining notes are on the crystal's structure and ground state.", "Nearly all the compounds of Fr from which the hull is built are copies of like elements' compounds, so a missing competing phase is likelier than usual.", "In our tests on oxides, the gap in r²SCAN with a U missed measured ones by 0.5 eV on average, and was about as often too wide as too narrow.", "r²SCAN+U can choose the wrong magnetic order, or give one to a crystal that really has none."], "caution": "Some of these results are doubtful; see the notes after them.", "values": {"neel_temperature_K": 2.4, "mean_field_temperature_K": 5.2, "curie_weiss_temperature_K": -0.68, "model_keeps_the_order": true, "magnon_bandwidth_meV": 3.6, "fastest_magnon_speed_km_per_s": 1.4, "mean_spins_with_what_they_induce_μB": {"Ni": 1.0}, "chief_couplings": [{"pair": "Ni–Ni", "distance_Å": 4.84, "neighbours": 2, "spins": "opposed", "J_meV": -0.01}, {"pair": "Ni–Ni", "distance_Å": 4.92, "neighbours": 2, "spins": "opposed", "J_meV": -0.37}, {"pair": "Ni–Ni", "distance_Å": 5.01, "neighbours": 2, "spins": "parallel", "J_meV": 0.25}, {"pair": "Ni–Ni", "distance_Å": 8.38, "neighbours": 2, "spins": "parallel", "J_meV": 0.04}]}, "structure": {"cell": {"a": 4.843, "b": 4.917, "c": 9.747, "alpha": 89.72, "beta": 75.94, "gamma": 61.76}, "sites": [["Fr", "1a", 0, 0, 0], ["Ni", "1g", 0, 0.5, 0.5], ["Se", "2i", 0.462, 0.7654, 0.3231], ["O", "2i", 0.1116, 0.7547, 0.3776], ["O", "2i", 0.2438, 0.5248, 0.6208], ["O", "2i", 0.4052, 0.1103, 0.3715], ["O", "2i", 0.4267, 0.3063, 0.8498]], "relaxed_in": "r²SCAN+U (U = 2.4 eV on Ni)", "starting_structure": "a guess, made by putting other elements into another crystal's structure, with its cell estimated from like compounds, by learned potentials and a fit to DFT's volumes"}, "ground_state": {"method": "r²SCAN+U", "program": "dft", "energy_above_hull_meV_per_atom": 58, "magnetic_order": "antiferromagnetic", "kind_of_order_is_decided_in_this_method": false}, "notes_on_the_results": {"notes": ["They are fitted to E = −Σ J e·e over pairs of unit vectors, so a positive J favours parallel spins. There are 5 couplings, out to 9.7 Å, which take in those of longer bonds. Of the couplings, 1 is too small to tell from none, and taken as none. The fit has no separate term for 2 bonds within that reach, the shortest at 8.54 Å, so their couplings are either missing or taken in by others. The fit misses the energies by 0.01 meV per spin, where those energies span 1.3 meV per spin.", "All of one atom's couplings add up to: Ni +1.35 meV. In such a sum each counts as positive where it favours this order. In the model, parallel spins lie 0.76 meV per spin above this order, with the structure held.", "In the model this order is stable against every small turn, so no spiral, canting or other order lies lower.", "In one direction its order has next to no stiffness, since its layers or chains are hardly coupled or since couplings cancel, and a lone layer or chain of such spins never quite orders. So the Monte Carlo's figure is only an estimate: the temperature at which the order spreads across the finite sample that was simulated, or across one of its layers. Whether and where the real crystal orders would depend on its anisotropy and on quantum fluctuations, which are left out.", "The magnons are from linear spin-wave theory without anisotropy. The long waves' speed in the slowest direction couldn't be settled.", "The remaining notes are on the crystal's structure and ground state.", "The crystal's relaxation began in space group R-3 with 12 atoms in the primitive cell, and didn't keep that symmetry.", "The magnetic order is undecided, since the lowest states are too close to rank with confidence."]}, "run_times": {"this_property": ["r²SCAN+U single point, 14 runs (spin-polarised): from 53 s (24 atoms, 54 k-points) to 3.6 min (48 atoms, 24 k-points) on 16 vCPUs (Intel Xeon), summing to 33 min.", "UppASD, classical Heisenberg Monte Carlo temperature scan with the model's ground state and spin waves (2 spins and 8 couplings per cell, supercells of some thousands of spins): 30 s on 16 vCPUs (AMD EPYC).", "Together these used 9.0 vCPU-hours."]}}